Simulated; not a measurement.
{"formula": "MgO", "space_group": "Fm-3m", "property": "surface energy and band edges", "of": {"face": "(1 1 0)", "termination": "half a plane of MgO, with MgO at 1.49 Å beneath it as cut"}, "method": {"name": "r²SCAN on a slab, with HSE06 for the band edges that are marked so", "program": "dft", "known_error": "In our tests on ten faces, ionisation energies were on average 0.4 eV off in HSE06 and 0.8 in r²SCAN, and up to 1.1 and 1.7 too low (MgO), and seven faces' affinities 0.3 and 0.4 eV off on average, and up to 0.9 and 1.2; the surface energy is untested."}, "notes": ["The band edges are the crystal's own, and leave out the face's states in the gap.", "The cut leaves half of one plane on each side, and a face that ends in a whole plane can have very different values. The measurements needn't be of this ending.", "The cut breaks 32.0 Mg–O (2.10 Å) bonds per nm², for the two new faces together.", "The slab is bare and stoichiometric. A learned potential (PET-OMat) chose its cut and starting positions, from which r²SCAN relaxed it, with its middle held. A reconstruction may have been missed.", "The remaining notes are on the crystal's structure and ground state.", "The gap in r²SCAN is typically 20 to 30% too narrow, by our tests."], "caution": "The crystal's structure or ground state is in some doubt; see the notes after the results.", "values": {"surface_energy_J_per_m2": 1.83, "ionisation_energy_eV": 5.56, "electron_affinity_eV": -0.12, "ionisation_energy_hse06_eV": 6.22, "electron_affinity_hse06_eV": -0.32, "gap_at_face_eV": 3.88, "filled_surface_states_above_valence_top_eV": 0.13, "empty_surface_states_below_conduction_bottom_eV": 1.67, "tensile_surface_stress_averaged_over_directions_N_per_m": 1.1, "outer_atoms_move_out_from_slab_middle_A": {"Mg": -0.17, "O": -0.07}}, "measured": ["The measured ionisation energy is 7.15 ± 0.15 eV, on the (001) face, by photoelectron spectroscopy, on a thin film on silver (Jaouen et al., Applied Physics Letters, 2010).", "A measured value depends on the face, and on how clean and flat the surface was.", "Measured on MgO (rocksalt, Fm-3m): electron affinity 0.85 eV (300 K).", "Measured on MgO (Fm-3m): electron affinity 1.2 eV.", "Measured on MgO (Fm-3m): ionisation energy 6.7 eV (MIES).", "Measured on MgO (Fm-3m): mean surface energy 1.04 J/m² (powder, heat of solution).", "Measured on MgO (Fm-3m): mean surface energy 1 J/m² (298 K, in vacuum or inert gas).", "Measured on MgO (Fm-3m): mean surface energy 1 J/m² (298 K)."], "structure": {"cell": {"a": 4.204}, "sites": [["Mg", "4a", 0, 0, 0], ["O", "4b", 0.5, 0.5, 0.5]], "relaxed_in": "r²SCAN", "starting_structure": "a measured one from the Crystallography Open Database", "slab": {"atoms": 56, "thickness_A": 20.8, "surface_cell": {"a": 4.2, "b": 5.95, "gamma": 90.0}}}, "ground_state": {"method": "r²SCAN", "program": "dft", "energy_above_hull_meV_per_atom": 0, "magnetic_order": "none"}, "notes_on_the_results": {"notes": ["Another cut of this face gives 2.48 J/m².", "The remaining notes are on the crystal's structure and ground state.", "Learned potentials relaxed some other structures of this formula and put them higher, and DFT didn't calculate them, so one may still be lower."]}, "run_times": {"this_property": ["The learned potential PET-OMat, screening and relaxations of candidate slabs, 3 runs (at most 128 atoms): from 28 s (1 face) to 41 s (7 faces) on 16 vCPUs, summing to 1.7 min.", "r²SCAN relaxation in a fixed cell, 3 runs (cell with vacuum): from 9 s (14 atoms, 36 k-points, 3 steps) to 27 s (20 atoms, 24 k-points, 3 steps) on 4 vCPUs (Intel Xeon), summing to 50 s.", "r²SCAN relaxation in a fixed cell, 7 runs (cell with vacuum): from 15 s (28 atoms, 24 k-points, 3 steps) to 2.3 min (84 atoms, 8 k-points, 4 steps) on 16 vCPUs (Intel Xeon), summing to 4.9 min.", "r²SCAN single point, 16 runs: from 1 s (2 atoms, 588 k-points) to 57 s (28 atoms, 35 k-points, cell with vacuum) on 4 vCPUs (Intel Xeon), summing to 3.7 min.", "r²SCAN single point, 4 runs (cell with vacuum): from 13 s (42 atoms, 25 k-points) to 37 s (84 atoms, 15 k-points) on 16 vCPUs (Intel Xeon), summing to 1.7 min.", "r²SCAN single point with band energies, 5 runs (cell with vacuum): from 10 s (20 atoms, 49 k-points, bands at 38 k-points) to 1.9 min (56 atoms, 20 k-points, bands at 33 k-points) on 16 vCPUs (Intel Xeon), summing to 4.3 min.", "r²SCAN single point with band energies (2 atoms, 7×7×7 k-mesh, bands at 1 k-point): 1 s on 4 vCPUs (Intel Xeon).", "HSE06 single point, 6 runs: from 2 s (2 atoms, 7×7×7 k-mesh) to 5.0 min (60 atoms, 6 k-points, cell with vacuum) on 16 vCPUs (Intel Xeon), summing to 8.7 min.", "Together these used 6.0 vCPU-hours.", "These runs were for 5 cuts of its faces together."]}}